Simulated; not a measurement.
{"series": "AlH2(Cp)* (Cp is cyclopentadienyl, C5H5), on the clean faces of conductors", "what_changes": "the face", "about": "These values are gathered from the members' own records, and the series may have further members that aren't given here. A pair of members is compared in the methods that have both. The methods disagree on it if two put it in opposite orders, each by more than any stated margin, and it's otherwise too close to tell if one is within that margin. Signs are counted likewise. A percentage is null where the mean size is within the margin. Agreement between methods doesn't show that they're right.", "quantities": [{"quantity": "the energy of AlH2Cp(g) → AlH2(Cp)*, in eV", "methods_and_checks": ["Plane-wave PAW DFT. rev-vdW-DF2 made the structures and vibrations, from starts that learned potentials proposed, and r²SCAN+rVV10, optB88-vdW and RPBE are single points on those structures. optB88-vdW is close kin to rev-vdW-DF2, so their agreement shows little, and RPBE has no dispersion, so it binds large fragments too weakly. A star marks what is adsorbed. Each fragment is alone in its cell on a clean face, where a film that grows is crowded and rough. Energies are electronic, with no zero-point energy unless they say so. Against 9 binding energies of H, O and small molecules on Ru, Rh and Ir, derived from measurements, the mean absolute error was 0.33 eV (29% of the mean size) in rev-vdW-DF2, 0.49 (43%) in r²SCAN+rVV10, 0.33 (29%) in optB88-vdW and 0.29 (25%) in RPBE. In rev-vdW-DF2, all of them were too strong. RPBE's error is mostly that of NH₃ and two alkanes, which it binds too weakly or not at all. In rev-vdW-DF2, 7 differences between them of over 0.2 eV (0.61 on average) were 25% off, and 100% had the right sign. So rev-vdW-DF2 missed our pass mark (0.2 eV and 25%, with differences under 50% off and 85% right in sign). Trends between faces are barely tested. No measured case had a halogen, a precursor or a large ligand, or was on Mo or a compound. In all 26 whole reactions that were checked against tabulated enthalpies (of metal halides, carbonyls and RuO₄), all four methods put the way from the gaseous precursor to the film too far uphill, by a mean 1.6 to 1.9 eV a molecule (47% to 57% of the mean size). Their spread doesn't show this error, and how it's shared among the steps is unknown."], "members": [{"member": "Al₃Sc(111)", "note": "In DFT 2 of its 5 starts didn't stay whole, and the lowest of those became AlH(Cp)* + H*, so this minimum may be a high and short-lived one, whose energy is no guide to how strongly the face binds it.", "rev-vdW-DF2": -1.75, "r²SCAN+rVV10": -1.87, "optB88-vdW": -1.77, "RPBE": -0.73}, {"member": "Al₃Ta(110)", "rev-vdW-DF2": -2.5, "r²SCAN+rVV10": -2.74, "optB88-vdW": -2.44, "RPBE": -1.56}, {"member": "Al₃Ti(110)", "rev-vdW-DF2": -2.25, "r²SCAN+rVV10": -2.45, "optB88-vdW": -2.19, "RPBE": -1.33}, {"member": "CoAl(110)", "note": "It has a ring that lies on the slab, and holds its Al by only one carbon, so it's well on the way to splitting.", "rev-vdW-DF2": -3.89, "r²SCAN+rVV10": -4.54, "optB88-vdW": -3.57, "RPBE": -2.29}, {"member": "D0₂₃-ZrAl₃(110)", "rev-vdW-DF2": -2.47, "r²SCAN+rVV10": -2.67, "optB88-vdW": -2.41, "RPBE": -1.56}, {"member": "IrAl(110)", "note": "It is 1.37 eV higher in rev-vdW-DF2 in the lowest pose found with no bond past the usual limit. It has a ring that lies on the slab, and holds its Al by only one carbon, so it's well on the way to splitting.", "rev-vdW-DF2": -4.06, "r²SCAN+rVV10": -4.72, "optB88-vdW": -3.7, "RPBE": -2.56}, {"member": "NiAl(100)", "note": "It has a ring that lies on the slab, and holds its Al by only one carbon, so it's well on the way to splitting.", "rev-vdW-DF2": -3.44, "r²SCAN+rVV10": -3.75, "optB88-vdW": -3.45, "RPBE": -2.09}, {"member": "NiAl(110)", "note": "In DFT 3 of its 5 starts didn't stay whole, and the lowest of those became AlH(Cp)* + H*, so this minimum may be a high and short-lived one, whose energy is no guide to how strongly the face binds it.", "rev-vdW-DF2": -2.07, "r²SCAN+rVV10": -2.53, "optB88-vdW": -1.94, "RPBE": -1.29}, {"member": "Ni₂Al₃(10-11)", "note": "It has a ring that lies on the slab, and holds its Al by only one carbon, so it's well on the way to splitting.", "rev-vdW-DF2": -2.37, "r²SCAN+rVV10": -2.65, "optB88-vdW": -2.36, "RPBE": -1.07}, {"member": "RhAl(110)", "note": "It has a ring that lies on the slab, and holds its Al by only one carbon, so it's well on the way to splitting. In DFT 1 of its 4 starts didn't stay whole, and the lowest of those became AlH(Cp)* + H*, so this minimum may be a high and short-lived one, whose energy is no guide to how strongly the face binds it.", "rev-vdW-DF2": -3.32, "r²SCAN+rVV10": -3.82, "optB88-vdW": -3.03, "RPBE": -1.79}, {"member": "RuAl(100)", "rev-vdW-DF2": -2.49, "r²SCAN+rVV10": -2.69, "optB88-vdW": -2.5, "RPBE": -1.6}, {"member": "RuAl(110)", "note": "It has a ring that lies on the slab, and holds its Al by only one carbon, so it's well on the way to splitting.", "rev-vdW-DF2": -4.31, "r²SCAN+rVV10": -4.77, "optB88-vdW": -4.02, "RPBE": -2.73}, {"member": "γ-TiAl(110)", "note": "It is 0.12 eV higher in rev-vdW-DF2 in the lowest pose found with no bond past the usual limit. In DFT 2 of its 6 starts didn't stay whole, and the lowest of those became AlH(Cp)* + H*, so this minimum may be a high and short-lived one, whose energy is no guide to how strongly the face binds it.", "rev-vdW-DF2": -2.26, "r²SCAN+rVV10": -2.47, "optB88-vdW": -2.19, "RPBE": -1.33}, {"member": "η₂-CuAl(001)", "rev-vdW-DF2": -2.15, "r²SCAN+rVV10": -2.39, "optB88-vdW": -2.19, "RPBE": -1.3}, {"member": "θ-CuAl₂(001)", "rev-vdW-DF2": -1.75, "r²SCAN+rVV10": -2.02, "optB88-vdW": -1.76, "RPBE": -1.11}, {"member": "θ-CuAl₂(101)", "rev-vdW-DF2": -1.54, "r²SCAN+rVV10": -1.81, "optB88-vdW": -1.54, "RPBE": -0.56}], "agreement": {"margin": 0.05, "all methods but RPBE": {"on_each_member's_sign": {"agree": 16, "disagree": 0}, "on_each_pair's_order": {"agree": 106, "disagree": 4, "too_close_to_tell": 10}}, "all methods": {"on_each_member's_sign": {"agree": 16, "disagree": 0}, "on_each_pair's_order": {"agree": 101, "disagree": 8, "too_close_to_tell": 11}}, "r²SCAN+rVV10 against rev-vdW-DF2": {"on_each_member's_sign": {"agree": 16, "disagree": 0}, "on_each_pair's_order": {"agree": 108, "disagree": 4, "too_close_to_tell": 8}, "mean_difference": -0.329, "mean_absolute_difference_as_percent_of_the_mean_size": 12.4, "mean_absolute_difference_in_changes_between_members_as_percent_of_their_mean_size": 18.5}, "optB88-vdW against rev-vdW-DF2": {"on_each_member's_sign": {"agree": 16, "disagree": 0}, "on_each_pair's_order": {"agree": 112, "disagree": 0, "too_close_to_tell": 8}, "mean_difference": 0.0975, "mean_absolute_difference_as_percent_of_the_mean_size": 4.1, "mean_absolute_difference_in_changes_between_members_as_percent_of_their_mean_size": 15.2}, "RPBE against rev-vdW-DF2": {"on_each_member's_sign": {"agree": 16, "disagree": 0}, "on_each_pair's_order": {"agree": 105, "disagree": 4, "too_close_to_tell": 11}, "mean_difference": 1.11, "mean_absolute_difference_as_percent_of_the_mean_size": 41.6, "mean_absolute_difference_in_changes_between_members_as_percent_of_their_mean_size": 36.6}}}]}